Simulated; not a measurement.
{"formula": "YNi5Sb3", "space_group": "Cmcm", "property": "electric field gradients and quadrupole couplings", "method": {"name": "r²SCAN", "program": "our DFT code", "known_error": "In our tests on 74 crystals, 83 quadrupole couplings of various elements lay typically 10% from the measured ones, and within 25% four times in five, though small ones can be far off."}, "notes": ["The gradients are for atoms at rest. Vzz is the tensor's principal value of largest size. A coupling is the size of eQVzz/h, for the isotope's tabulated quadrupole moment Q (Stone, IAEA, INDC(NDS)-0833, 2021). A site's number counts its element's sites in the structure's order.", "Spin–orbit coupling is left out, which can move the gradients at and beside Sb. In our tests it moved some heavy elements' by next to nothing, and Bi's in Bi₂Se₃ by over half."], "caution": "Some of these results are doubtful; see the notes after them.", "values": {"sites": {"Y": {"Vzz_1e21_V_per_m2": 2.97, "asymmetry": 0.86}, "Ni1": {"Vzz_1e21_V_per_m2": -3.13, "asymmetry": 0.99, "isotope": "61Ni", "quadrupole_coupling_size_MHz": 12.3, "highest_NQR_line_MHz": 7.05}, "Ni2": {"Vzz_1e21_V_per_m2": 0.92, "asymmetry": 0.39, "isotope": "61Ni", "quadrupole_coupling_size_MHz": 3.62, "highest_NQR_line_MHz": 1.86}, "Ni3": {"Vzz_1e21_V_per_m2": 1.33, "asymmetry": 0.23, "isotope": "61Ni", "quadrupole_coupling_size_MHz": 5.21, "highest_NQR_line_MHz": 2.63}, "Sb1": {"Vzz_1e21_V_per_m2": 6.05, "asymmetry": 0.81, "Vzz_axis": "along c", "isotope": "121Sb", "quadrupole_coupling_size_MHz": 79.4, "highest_NQR_line_MHz": 21.7}, "Sb2": {"Vzz_1e21_V_per_m2": 6.52, "asymmetry": 0.05, "Vzz_axis": "at 54° to its shortest bond (to Ni)", "isotope": "121Sb", "quadrupole_coupling_size_MHz": 85.6, "highest_NQR_line_MHz": 25.7}}}, "structure": {"cell": {"a": 4.231, "b": 13.941, "c": 10.183}, "sites": [["Y", "4c", 0, 0.2621, 0.25], ["Ni", "4a", 0, 0, 0], ["Ni", "8f", 0, 0.1796, 0.5381], ["Ni", "8f", 0, 0.4606, 0.1217], ["Sb", "4c", 0, 0.9269, 0.25], ["Sb", "8f", 0, 0.3605, 0.5819]], "relaxed_in": "r²SCAN", "starting_structure": "a guess, made by putting other elements into a known structure and scaling its cell"}, "ground_state": {"method": "r²SCAN", "program": "our DFT code", "energy_above_hull_meV_per_atom": 79, "magnetic_order": "none"}, "notes_on_the_results": {"notes": ["By Löwdin's projections, Sb1's p orbital along the axis of Vzz holds 1.24 electrons, and the two across it 1.27 each on average; Sb2's p orbital along the axis of Vzz holds 1.18 electrons, and the two across it 1.27 each on average. These counts move charge from anions to cations, so they compare only between sites with like neighbours, and to about 0.03 electron. In our tests an imbalance of under 0.2 electron followed the gradient poorly.", "The gradient at Ni1, Ni2 and Ni3 is less sure than the known error says. In our repeats of gradients over 0.3 × 10²¹ V/m² that passed our other checks, our DFT code's and VASP's sizes differed by over a quarter at 17 of 48 sites of Ni and 12 of 44 of Ir, against 4% of all others.", "At Y, Ni1, Ni2 and Ni3, a coarser mesh of k-points may change the gradient by up to a quarter, or by 0.04 × 10²¹ V/m² where it is small.", "Where the asymmetry is near 1, Vzz's sign and axis say little.", "The remaining notes are on the crystal's structure and ground state.", "The crystal's relaxation moved far from the starting structure."]}, "run_times": {"this_property": ["Our DFT code, r²SCAN single point with electric field gradients, 2 runs (18 atoms): 30 s (288 k-points) and 47 s (600 k-points) on 16 vCPUs (Intel Xeon).", "Our DFT code, r²SCAN single point (18 atoms, 288 k-points): 46 s on 16 vCPUs (Intel Xeon).", "Together these used 33 vCPU-minutes."]}}